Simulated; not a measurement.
{"formula": "Cs2MnBr2Cl4", "space_group": "I4/mmm", "property": "band gap", "method": {"name": "HSE06, without phonons or spin–orbit coupling", "program": "dft", "known_error": "In our tests on 44 magnetic insulators of 3d metals, HSE06 missed the measured gap, mostly an edge of absorption, by 0.7 eV on average, and was usually too wide."}, "notes": ["Whether the gap is direct is judged in the zone of the magnetic cell, which is twice as large as the crystal's primitive cell and folds its bands.", "The remaining notes are on the crystal's structure and ground state.", "r²SCAN+U+rVV10 can choose the wrong magnetic order, or give one to a crystal that really has none."], "values": {"band_gap_eV": 1.68, "gap_type": "direct", "least_direct_gap_eV": 1.68, "sizes_of_the_largest_moments_within_atomic_spheres_μB": {"Mn": 3.29}}, "structure": {"cell": {"a": 7.393, "c": 9.857}, "sites": [["Cs", "4d", 0, 0.5, 0.25], ["Mn", "2a", 0, 0, 0], ["Br", "4e", 0, 0, 0.2524], ["Cl", "8h", 0.2198, 0.2198, 0]], "relaxed_in": "r²SCAN+U+rVV10 (U = 1.7 eV on Mn)", "starting_structure": "a calculated one, made by putting other elements into a structure from the Materials Project or the Crystallography Open Database and relaxing it with the learned potential PET-OMat"}, "ground_state": {"method": "r²SCAN+U+rVV10", "program": "dft", "energy_above_hull_meV_per_atom": 41, "band_gap_eV": 0.88, "magnetic_order": "antiferromagnetic"}, "run_times": {"this_property": ["HSE06 single point with band energies (18 atoms, 3×3×3 k-mesh, bands at 8 k-points, spin-polarised): 33 s on 16 vCPUs (AMD EPYC)."]}}